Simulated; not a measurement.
{"formula": "Ti2Co2Ir2ZnIn", "space_group": "P-4m2", "property": "optical response and colour of a metal", "method": {"name": "r²SCAN", "program": "dft", "known_error": "In our tests on 21 metals, its reflectance near 633 nm missed the measured one by 4 percentage points in the median, but by 19 to 28 in copper, TiN and AuAl₂, and in an earlier test by 38 in VN."}, "notes": ["The spectrum is that of independent particles, without local fields or spin–orbit coupling. The free electrons' damping isn't calculated, but taken as 0.1 eV. The transitions between bands are smeared by 0.1 eV, and their lifetimes, which would smooth peaks and dips, are left out.", "A reflectance is a flat surface's at normal incidence, and the colour is that of its mirror reflection in daylight. They and ε are means over polarisations. The film is free-standing and has that mean ε, and the sunlight is AM1.5G. The sphere is far smaller than the wavelength, and a value for a range is a mean over photon energy.", "These are the figures of the magnetic order that is given, and can change much with that order. The plasma energy and colour can be far off if the moments are false.", "The lowest plasmon is taken as the first energy at which ε₁ rises through zero with an ε₂ under 2, or under 5 if that zero is sharp. The strongest peak of energy loss can lie far higher. Over 8 eV ε₁ often grazes zero, so the plasmon can be many eV wide, and another zero could have counted. Its energy hasn't been tested against measurement.", "The remaining notes are on the crystal's structure and ground state.", "r²SCAN puts the magnetic metals Cr, Fe and Co too low in energy beside many of their compounds, so one that has been made can seem unstable, most of all where that element is among its competing phases.", "r²SCAN can give a metal moments that are too large, or that the real one lacks, and can choose the wrong order."], "values": {"unscreened_plasma_energy_of_free_electrons_eV": 3.67, "least_unscreened_plasma_energy_over_polarisations_eV": 3.53, "polarisation_of_plasmon_and_onset": "none, as they are those of the mean ε", "lowest_plasmon_eV": 14.81, "interband_onset_eV": null, "reflectance_percent": {"450 nm": 54, "550 nm": 53, "633 nm": 50, "650 nm": 49}, "permittivity_at_633_nm": {"ε1": 19, "ε2": 21}, "interband_ε2": {"0.5 eV": 26, "0.75 eV": 33, "1 eV": 25, "1.25 eV": 15, "1.5 eV": 16, "2 eV": 22, "3 eV": 25, "5 eV": 9.6}, "colour_CIELAB": {"L*": 78, "a*": -1, "b*": -2, "C*": 2}, "sunlight_absorbed_by_an_opaque_piece_percent": 48, "daylight_through_a_10_nm_film_percent": 17, "width_of_hyperbolic_range_eV": 0.0, "absorption_of_a_small_sphere_in_water_um2_per_um3": {"400 to 700 nm": 8.1, "700 to 1350 nm": 4.9}, "mean_interband_ε2_from_800_to_2500_nm": 24}, "structure": {"cell": {"a": 4.313, "c": 6.111}, "sites": [["Ti", "1a", 0, 0, 0], ["Ti", "1c", 0.5, 0.5, 0.5], ["Co", "2g", 0, 0.5, 0.2385], ["Ir", "2g", 0, 0.5, 0.7602], ["Zn", "1b", 0.5, 0.5, 0], ["In", "1d", 0, 0, 0.5]], "relaxed_in": "r²SCAN", "starting_structure": "a calculated one from the Open Quantum Materials Database"}, "ground_state": {"method": "r²SCAN", "program": "dft", "energy_above_hull_meV_per_atom": 18, "magnetic_order": "antiferromagnetic"}, "notes_on_the_results": {"notes": ["The free electrons' plasma energy is 3.67 eV (3.7 across c and 3.5 along c). The mean ε₁ first rises through zero at 0.58 eV, but with an ε₂ of 37 that is too damped to count as a plasmon. The lowest zero that is sharp, or has little loss, is the plasmon at 14.81 eV.", "Up to 8 eV, the mean ε₂ of the transitions between bands has local peaks of 33 at 0.8 eV, 26 at 2.8 eV and 6.0 at 7.0 eV. It is already over 1 at 0.3 eV, the lowest energy that is looked at, so no onset is given. A clear window, in which it stays under 1 just above the plasmon, is looked for only where the plasmon lies under 5 eV.", "Between 0.5 and 5 eV, a small sphere of it in water absorbs with its most prominent peak at 1.16 eV, where its cross-section for each volume is 5.9 μm² per μm³ and ε is 4.1 + 17i for the polarisation that absorbs most. By 5 eV that cross-section has risen further, to 55. The sphere's plasmon needs ε₁ near −3.5 and a small ε₂.", "From 2.93 eV to 3.13 eV, ε₁ is negative for one polarisation and positive for another, and that is the widest of several such stretches. But to count as hyperbolic it has to be larger in size than ε₂ in both, and no such range is 0.05 eV wide. Within that stretch it comes nearest at 3.00 eV, where ε is 2.6 + 25i across c and −2.9 + 26i along c."]}, "run_times": {"this_property": ["r²SCAN single point with independent-particle optics (8 atoms, 768 k-points, 384-point k-mesh for the optics, 126 bands, k·p interpolation between the k-points, spin-polarised): 90 s on 16 vCPUs (AMD EPYC)."]}}